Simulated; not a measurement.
{"formula": "LiYRuH6", "space_group": "F-43m", "property": "Bader charges", "method": {"name": "r²SCAN, with Bader's analysis of the density", "program": "our DFT code", "known_error": "In our tests on over 100 crystals, our DFT code's and VASP's mean charges of an element differed by 0.01 e in the median, and by about 0.3 e at most, in perchlorates, where our DFT code's match a calculation with all the electrons."}, "notes": ["A Bader charge is not an oxidation state: in a salt it's usually smaller, and in an alloy it also counts how the atoms share the space.", "Our own script averages the atoms' charges, and gives any maximum of the density on a bond between two like atoms of a non-metal or metalloid to those atoms.", "The remaining notes are on the crystal's structure and ground state.", "The gap in r²SCAN is typically 20 to 30% too narrow, by our tests."], "structure": {"cell": {"a": 6.844}, "sites": [["Li", "4a", 0, 0, 0], ["Y", "4b", 0.5, 0.5, 0.5], ["Ru", "4c", 0.25, 0.25, 0.25], ["H", "24g", 0.0032, 0.25, 0.25]], "relaxed_in": "r²SCAN", "starting_structure": "a calculated one, made by putting other elements into a structure from the Materials Project or the Crystallography Open Database and relaxing it with the learned potential PET-OMat"}, "values": {"mean_charges_e": {"Li": 0.9, "Y": 1.99, "Ru": -0.08, "H": -0.47}, "mean_basin_volumes_Å3": {"Li": 3.8, "Y": 13.9, "Ru": 17.3, "H": 7.5}}, "ground_state": {"method": "r²SCAN", "program": "our DFT code", "energy_above_hull_meV_per_atom": 0, "magnetic_order": "none"}, "run_times": {"this_property": ["Our DFT code, r²SCAN single point with Bader charges (9 atoms, 8×8×8 k-mesh): 12 s on 4 vCPUs (Intel Xeon)."]}}